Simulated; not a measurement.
{"formula": "GaN", "crystal": "GaN", "space_group": "P6_3mc", "property": "how much a point defect lowers the lattice thermal conductivity", "of": {"defect": "Li on Ga's site", "site": "2b (0.3333, 0.6667, 0)", "charge": -2, "unpaired_electrons": 0, "guest's_distance_from_that_site_in_r²SCAN_Å": 0.01, "masses_amu": {"Li": 6.9, "Ga": 69.7}, "1e20_per_cm3_as_percent_of_the_atoms": 0.11}, "series": ["Defects on Ga's site in GaN, at a charge of −2, as scatterers of heat", "Li on Ga's site in GaN, at each charge, as a scatterer of heat", "Li on Ga's site in different crystals, at a charge of −2, as a scatterer of heat"], "method": {"programs": "VASP 6.6.1 for the forces, phono3py 4.13 for three-phonon scattering and the Boltzmann equation, FourPhonon 1.3 for four-phonon scattering, and our own scripts for the sum over the three lowest branches, isotope scattering (by Tamura's formula), relaxations, force constants and T-matrix", "steps": ["The defect's spin and starting structure were taken from a separate search of ours in VASP, among several structures. By that search's energies in r²SCAN, set against HSE06's band edges, this is its stable charge for Fermi levels from 1.31 to 3.21 eV above the valence-band top, in a gap of 3.21 eV.", "It was relaxed in r²SCAN in supercells of 72 and 192 sites, and from r²SCAN's structure in HSE06 and in PBEsol in 72, each at that method's own lattice constants, in a uniform background charge. Since one k-point can distort a defect in the small supercell, r²SCAN relaxed it there with 3 symmetric ones, and the force that one alone then leaves was taken out of the other two methods' relaxations. Its distances and stretching constants are given for the large supercell in r²SCAN, and for the small one in the other two.", "In each of those, force constants were calculated for the guest and its first neighbours, and for any far-moved or spin-bearing atoms and their neighbours, by moves of ±0.02 Å, with symmetry used for equivalent atoms. In r²SCAN's small supercell that was done for the nearest 18 atoms, out to about the second neighbours, and every method takes the outer ones' part from there. HSE06 and PBEsol take the change from the small supercell to the large one from r²SCAN. Further out, to about 9 Å, the change in the force constants comes from the defect's strain and the pure crystal's third-order constants.", "Each phonon's rate of scattering is the T-matrix's, which holds to all orders for one defect in an endless crystal (after Mingo and others, 2010). It's averaged over the defect's orientations, multiplied by the concentration, and added to the phonon's other rates. A rate that is given for a frequency is a weighted mean over the phonons within about 12% of it, each scaled to it as the fourth power (or within about 20% and as the square, for the pure crystal's). So near a sharp resonance it can be far from the rate at that very frequency. Mass and bonds interfere, so their separate parts don't add up to the whole. A resonance here is a frequency at which one scattering channel's phase shift rises through an odd multiple of π/2, where that channel scatters as strongly as it can. It may be sharp or very broad, and is counted only if the shift goes on by at least 0.1π before it falls back. The shifts are found with the crystal's spectrum smoothed over about 0.2% of its highest frequency, so a resonance that needs a sharper feature of that spectrum, such as a flat band's edge, isn't counted. In 200 tests on coarser grids of frequencies and wavevectors, 96% gave the same result within 3%. In the others the lowest resonance moved by up to 60%, or was found on only one grid.", "The pure crystal was relaxed in each method, at 0 K and with no thermal expansion. HSE06's was relaxed in r²SCAN with the hybrid's change in the forces and stress added, as found in a supercell of 72 atoms.", "Its harmonic force constants come from moving each atom by ±0.02 Å, in r²SCAN in a supercell of 192 atoms. HSE06's and PBEsol's are those, plus the method's own difference from r²SCAN in 72 atoms. Each supercell has one k-point, away from Γ, and a cutoff of 420 eV. The dipoles' long-range part has VASP's Born charges in PBEsol, and the electronic permittivity in r²SCAN from our DFT code. It's multiplied by 1.05 in HSE06 and 0.91 in PBEsol, as fitted to their distant force constants.", "Its third- and fourth-order constants were fitted to the forces in small, randomly shaken supercells, in r²SCAN and in PBEsol. HSE06 has no fit of its own. It takes r²SCAN's, with the third order multiplied by 0.99, the ratio of the two methods' cubic forces in one shaken supercell.", "The conductivity is the lattice's alone, with three-phonon, four-phonon and natural isotope scattering, and is a mean over directions unless one is named. Relaxation times were summed over a mesh of 10,935 wavevectors, except in the three lowest branches, which our own script summed over 6,000 distinct ones that crowd towards Γ. There the three- and four-phonon rates are interpolated, with the three-phonon ones near Γ calculated on meshes two and four times as fine. For longer waves than were calculated, both are taken to fall as the square of the frequency. What the full solution of the Boltzmann equation adds to the relaxation times' result was taken from a mesh of 2,025 wavevectors, and the tunnelling between branches was added."], "known_error": "This method missed our pass mark against measurements at 300 K. For 11 impurities that give few free carriers, r²SCAN's added thermal resistivity is typically off by a factor of 1.6, either way, where the mark was 1.5. The worst three are off by 2.5 to 3, and the conductivity itself typically by 22%. Of 21 pairs of their samples that differ clearly, 15 are in the right order. A twelfth impurity gave no result. It's much worse for dopants that give free carriers. For five in Si, 3C-SiC and GaN, the measured added resistivity is typically four times r²SCAN's, and can be far more, probably because the carriers' own scattering is left out. So these values aren't those of a crystal with that many free carriers. The change in the force constants is cut off beyond the nearest atoms, in every method alike. Against r²SCAN's own forces for a frozen sound wave, on ten dopants, that put the bonds' part of the scattering off by about 10% in the middle of the acoustic band, and by a typical factor of 1.5 (2.7 at worst) at the lowest frequencies tested, either way. Against published calculations of 12 defects, r²SCAN's added resistivity is within 40% for nine. For three shallow dopants it's about two to four times smaller than theirs, which we haven't explained."}, "results": {"r²SCAN": {"mean_conductivity_at_300_K_without_free_carriers_W_per_m_K": {"pure": 236, "1e17 per cm³": 236, "1e18 per cm³": 233, "1e19 per cm³": 210, "1e20 per cm³": 129, "1e21 per cm³": 47.0}, "defects_per_cm3_that_lower_it_by": {"a tenth": 8.7e+18, "half": 1.3e+20}, "with_1e20_defects_per_cm3": {"fall_at_300_K_percent": 46, "added_thermal_resistivity_at_300_K_m_K_per_kW": 3.5, "conductivity_at_300_K_with_part_of_the_scattering_W_per_m_K": {"the change of mass alone": 160, "the change of the bonds alone": 125}, "other_conductivities_W_per_m_K": {"across c, at 300 K": {"pure": 234, "with_defects": 128}, "along c, at 300 K": {"pure": 241, "with_defects": 130}, "at 200 K": {"pure": 388, "with_defects": 189}, "at 400 K": {"pure": 169, "with_defects": 99.3}, "at 600 K": {"pure": 106, "with_defects": 69.6}, "with boundaries that limit free paths to 20 nm, at 300 K": {"pure": 21.3, "with_defects": 16.3}, "with boundaries that limit free paths to 100 nm, at 300 K": {"pure": 61.5, "with_defects": 36.4}, "with boundaries that limit free paths to 1000 nm, at 300 K": {"pure": 147, "with_defects": 73.3}}, "below_which_half_of_the_heat_is_carried_by_relaxation_times_at_300_K": {"frequency_THz": {"pure": 3.5}, "free_path_nm": {"pure": 350}}, "mean_scattering_rates_of_phonons_at_300_K_per_ns": {"1 THz": {"by_the_defects": 0.089, "by_their_mass_alone": 0.035, "by_their_bonds_alone": 0.056, "in_the_pure_crystal": 1.3}, "1.5 THz": {"by_the_defects": 0.44, "by_their_mass_alone": 0.17, "by_their_bonds_alone": 0.29, "in_the_pure_crystal": 2.2}, "2 THz": {"by_the_defects": 1.3, "by_their_mass_alone": 0.51, "by_their_bonds_alone": 0.98, "in_the_pure_crystal": 3.9}, "3 THz": {"by_the_defects": 6.6, "by_their_mass_alone": 2.3, "by_their_bonds_alone": 8.7, "in_the_pure_crystal": 12}, "4 THz": {"by_the_defects": 27, "by_their_mass_alone": 7.1, "by_their_bonds_alone": 93, "in_the_pure_crystal": 30}, "6 THz": {"by_the_defects": 66, "by_their_mass_alone": 45, "by_their_bonds_alone": 67, "in_the_pure_crystal": 27}}}, "lowest_resonance": {"frequency_THz": 7.7}, "the_guest's_neighbours": [{"to": "3 N", "distance_Å": 2.03, "stretching_constant_eV_per_Å2": 2.1}, {"to": "1 N", "distance_Å": 2.04, "stretching_constant_eV_per_Å2": 1.7}], "Ga's_neighbours_in_the_pure_crystal": [{"to": "4 N", "distance_Å": 1.95, "stretching_constant_eV_per_Å2": 8.2}], "principal_stiffnesses_against_moving_that_atom_alone_eV_per_Å2": {"Li": [5.5, 6.1, 6.1], "Ga in the pure crystal": [18.7, 19.2, 19.2]}}, "HSE06": {"mean_conductivity_at_300_K_without_free_carriers_W_per_m_K": {"pure": 234, "1e17 per cm³": 234, "1e18 per cm³": 232, "1e19 per cm³": 210, "1e20 per cm³": 132, "1e21 per cm³": 49.0}, "defects_per_cm3_that_lower_it_by": {"a tenth": 9.6e+18, "half": 1.4e+20}, "with_1e20_defects_per_cm3": {"fall_at_300_K_percent": 44, "added_thermal_resistivity_at_300_K_m_K_per_kW": 3.3, "conductivity_at_300_K_with_part_of_the_scattering_W_per_m_K": {"the change of mass alone": 163, "the change of the bonds alone": 127}, "other_conductivities_W_per_m_K": {"across c, at 300 K": {"pure": 235, "with_defects": 132}, "along c, at 300 K": {"pure": 234, "with_defects": 131}, "at 200 K": {"pure": 390, "with_defects": 194}, "at 400 K": {"pure": 167, "with_defects": 101}, "at 600 K": {"pure": 104, "with_defects": 70.4}, "with boundaries that limit free paths to 20 nm, at 300 K": {"pure": 21.5, "with_defects": 16.4}, "with boundaries that limit free paths to 100 nm, at 300 K": {"pure": 60.9, "with_defects": 36.6}, "with boundaries that limit free paths to 1000 nm, at 300 K": {"pure": 144, "with_defects": 73.6}}, "below_which_half_of_the_heat_is_carried_by_relaxation_times_at_300_K": {"frequency_THz": {"pure": 3.4}, "free_path_nm": {"pure": 370}}, "mean_scattering_rates_of_phonons_at_300_K_per_ns": {"1 THz": {"by_the_defects": 0.086, "by_their_mass_alone": 0.033, "by_their_bonds_alone": 0.054, "in_the_pure_crystal": 1.2}, "1.5 THz": {"by_the_defects": 0.42, "by_their_mass_alone": 0.16, "by_their_bonds_alone": 0.28, "in_the_pure_crystal": 2.1}, "2 THz": {"by_the_defects": 1.3, "by_their_mass_alone": 0.49, "by_their_bonds_alone": 0.96, "in_the_pure_crystal": 3.9}, "3 THz": {"by_the_defects": 6.4, "by_their_mass_alone": 2.2, "by_their_bonds_alone": 9.0, "in_the_pure_crystal": 12}, "4 THz": {"by_the_defects": 25, "by_their_mass_alone": 6.6, "by_their_bonds_alone": 99, "in_the_pure_crystal": 30}, "6 THz": {"by_the_defects": 65, "by_their_mass_alone": 42, "by_their_bonds_alone": 68, "in_the_pure_crystal": 29}}}, "lowest_resonance": {"frequency_THz": 7.8}, "the_guest's_neighbours": [{"to": "3 N", "distance_Å": 2.02, "stretching_constant_eV_per_Å2": 1.9}, {"to": "1 N", "distance_Å": 2.05, "stretching_constant_eV_per_Å2": 1.6}], "Ga's_neighbours_in_the_pure_crystal": [{"to": "3 N", "distance_Å": 1.94, "stretching_constant_eV_per_Å2": 8.1}, {"to": "1 N", "distance_Å": 1.95, "stretching_constant_eV_per_Å2": 7.6}], "principal_stiffnesses_against_moving_that_atom_alone_eV_per_Å2": {"Li": [5.3, 5.9, 5.9], "Ga in the pure crystal": [18.4, 19.4, 19.4]}}, "PBEsol": {"mean_conductivity_at_300_K_without_free_carriers_W_per_m_K": {"pure": 221, "1e17 per cm³": 221, "1e18 per cm³": 218, "1e19 per cm³": 197, "1e20 per cm³": 122, "1e21 per cm³": 44.8}, "defects_per_cm3_that_lower_it_by": {"a tenth": 9.1e+18, "half": 1.3e+20}, "with_1e20_defects_per_cm3": {"fall_at_300_K_percent": 45, "added_thermal_resistivity_at_300_K_m_K_per_kW": 3.7, "conductivity_at_300_K_with_part_of_the_scattering_W_per_m_K": {"the change of mass alone": 151, "the change of the bonds alone": 119}, "other_conductivities_W_per_m_K": {"across c, at 300 K": {"pure": 220, "with_defects": 122}, "along c, at 300 K": {"pure": 223, "with_defects": 122}, "at 200 K": {"pure": 367, "with_defects": 180}, "at 400 K": {"pure": 157, "with_defects": 93.9}, "at 600 K": {"pure": 97.0, "with_defects": 65.3}, "with boundaries that limit free paths to 20 nm, at 300 K": {"pure": 20.6, "with_defects": 15.8}, "with boundaries that limit free paths to 100 nm, at 300 K": {"pure": 58.6, "with_defects": 35.0}, "with boundaries that limit free paths to 1000 nm, at 300 K": {"pure": 138, "with_defects": 69.8}}, "below_which_half_of_the_heat_is_carried_by_relaxation_times_at_300_K": {"frequency_THz": {"pure": 3.4}, "free_path_nm": {"pure": 350}}, "mean_scattering_rates_of_phonons_at_300_K_per_ns": {"1 THz": {"by_the_defects": 0.1, "by_their_mass_alone": 0.037, "by_their_bonds_alone": 0.066, "in_the_pure_crystal": 1.3}, "1.5 THz": {"by_the_defects": 0.5, "by_their_mass_alone": 0.18, "by_their_bonds_alone": 0.34, "in_the_pure_crystal": 2.4}, "2 THz": {"by_the_defects": 1.5, "by_their_mass_alone": 0.54, "by_their_bonds_alone": 1.2, "in_the_pure_crystal": 4.1}, "3 THz": {"by_the_defects": 7.6, "by_their_mass_alone": 2.5, "by_their_bonds_alone": 11, "in_the_pure_crystal": 13}, "4 THz": {"by_the_defects": 34, "by_their_mass_alone": 7.9, "by_their_bonds_alone": 90, "in_the_pure_crystal": 33}, "6 THz": {"by_the_defects": 67, "by_their_mass_alone": 47, "by_their_bonds_alone": 67, "in_the_pure_crystal": 29}}}, "lowest_resonance": {"frequency_THz": 7.5}, "the_guest's_neighbours": [{"to": "3 N", "distance_Å": 2.01, "stretching_constant_eV_per_Å2": 2.2}, {"to": "1 N", "distance_Å": 2.03, "stretching_constant_eV_per_Å2": 1.9}], "Ga's_neighbours_in_the_pure_crystal": [{"to": "4 N", "distance_Å": 1.95, "stretching_constant_eV_per_Å2": 7.9}], "principal_stiffnesses_against_moving_that_atom_alone_eV_per_Å2": {"Li": [5.4, 5.9, 5.9], "Ga in the pure crystal": [17.7, 18.4, 18.4]}}}, "agreement": "At 300 K, 1e20 of these defects per cm³ lower the mean conductivity by 46% in r²SCAN, 44% in HSE06 and 45% in PBEsol. So the methods agree closely on the added resistivity, whose largest value is 1.10 times the smallest. Beside that of the Ga that it replaces, the guest's mean stiffness is 69% lower in r²SCAN, 70% lower in HSE06 and 68% lower in PBEsol. In every method the change of the bonds alone scatters more than that of mass. The lowest resonance is at 7.7 THz in r²SCAN, 7.8 THz in HSE06 and 7.5 THz in PBEsol.", "structure": {"host": {"cell_in_Å": {"r²SCAN": {"a": 3.189, "c": 5.193}, "HSE06": {"a": 3.184, "c": 5.18}, "PBEsol": {"a": 3.181, "c": 5.182}}, "sites_in_r²SCAN": [["Ga", "2b", 0.3333, 0.6667, 0.0], ["N", "2b", 0.3333, 0.6667, 0.3768]], "starting_structure": "a calculated one from the Materials Project"}, "the_guest's_place_in_r²SCAN_as_fractions_of_the_cell": [0.333, 0.666, 0.999], "nearby_atoms_in_r²SCAN_in_Å_from_the_guest_with_x_along_a_and_y_in_the_plane_of_a_and_b": [["Li", 0.0, 0.0, 0.0], ["N", -1.66, -0.96, -0.66], ["N", 1.66, -0.96, -0.66], ["N", 0.0, 1.92, -0.66], ["N", 0.0, 0.0, 2.04], ["Ga", 1.59, -0.92, -2.54], ["Ga", 0.0, 1.83, -2.54], ["Ga", -1.59, -0.92, -2.54], ["Ga", 1.56, -0.9, 2.57], ["Ga", 0.0, 1.81, 2.57], ["Ga", -1.56, -0.9, 2.57], ["Ga", -1.56, 2.74, -0.01], ["Ga", 1.59, -2.72, -0.01], ["Ga", 3.15, -0.01, -0.01], ["Ga", 1.56, 2.74, -0.01], ["Ga", -3.15, -0.01, -0.01], ["Ga", -1.59, -2.72, -0.01], ["N", 0.0, 0.0, -3.24]]}, "notes": {"on all the methods": ["These values are for this defect alone, spread at random, with no clusters or precipitates. The higher concentrations may be far more than the crystal can dissolve.", "A charged defect comes with free carriers or with other defects that balance its charge, and their own scattering is left out, as is any heat that carriers conduct. For a shallow dopant, the free carriers can scatter more than the dopant does.", "The charge's pull on the ions is included only within the supercell. In 16 tests in r²SCAN, carrying it on to 11 Å by Coulomb's law typically raised the added resistivity by about 10% (from −4 to +21%), so it's probably a little low here, unless other charges screen that pull. The rates at the lowest frequencies typically rose by half, and at most nearly threefold, while some others fell. In 56 more tests it moved the lowest resonance by over 10% in about a tenth, and at most by a factor of two.", "Spin–orbit coupling is left out.", "In r²SCAN, the added resistivity at 1e20 per cm³ changes by 1.5% without the finest mesh of wavevectors, by relaxation times, and by 11% if the second neighbours' own force constants come from the strain alone.", "The pure crystal's own force constants and scattering rates were calculated once beforehand, in 599 core-hours, which the runs below leave out.", "VASP prints its BRMIX warning once in a charged cell's first, rough run, since that starts from neutral atoms' density. That one is harmless."]}, "run_times": ["r²SCAN relaxation in VASP, 2 runs (72 to 192 atoms): 1,457 to 2,228 s each on 32 vCPUs (Intel Xeon).", "r²SCAN relaxation in VASP (72 atoms): 127 s on 16 vCPUs (AMD EPYC).", "r²SCAN force constants in VASP, 2 runs (72 atoms): 1,453 to 1,527 s each on 16 vCPUs (AMD EPYC, Intel Xeon).", "the change in the force constants, and the supercell's stability, 4 runs: 2 s each on 4 vCPUs (AMD EPYC, Intel Xeon).", "r²SCAN force constants in VASP, 3 runs (192 atoms): 3,096 to 4,923 s each on 32 vCPUs (AMD EPYC).", "the T-matrix, and the Boltzmann equation in phono3py, 3 runs: 222 to 271 s each on 16 vCPUs (AMD EPYC).", "the scattering's phase shifts, for any resonances, 3 runs: 68 to 87 s each on 16 vCPUs (AMD EPYC, Intel Xeon).", "HSE06 relaxation in VASP (72 atoms): 1,110 s on 32 vCPUs (AMD EPYC).", "HSE06 force constants in VASP, 3 runs (72 atoms): 1,379 to 1,702 s each on 32 vCPUs (AMD EPYC).", "PBEsol relaxation in VASP (72 atoms): 130 s on 16 vCPUs (Intel Xeon).", "PBEsol force constants in VASP (72 atoms): 777 s on 16 vCPUs (AMD EPYC)."]}